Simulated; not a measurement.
{"material": "In₀.₈₇₅Al₀.₁₂₅As₀.₃₁₂₅P₀.₆₈₇₅/Zn₀.₄₃₇₅Cd₀.₃₁₂₅Mg₀.₂₅Se on InP(110)", "family": "junctions between semiconductors of different families", "design": {"substrate": "InP", "face": "110", "first": "In0.875Al0.125As0.3125P0.6875", "second": "Zn0.4375Cd0.3125Mg0.25Se"}, "junction": "In₀.₈₇₅Al₀.₁₂₅As₀.₃₁₂₅P₀.₆₈₇₅/Zn₀.₄₃₇₅Cd₀.₃₁₂₅Mg₀.₂₅Se on InP(110)", "substrate": "InP", "face": "110", "method": "VASP. Each layer is strained to the substrate's lattice and relaxed in r²SCAN+rVV10. Its band edges are HSE06's, plus the shift that spin–orbit coupling gives the valence edge in r²SCAN. A superlattice of the two, relaxed in r²SCAN, lines them up. An alloy's conduction edge is the centre of its lowest unfolded valley. Its valence edge comes from the centre of its cell's three top levels, split again by the standard three-band formula, with its parents' calculated splitting under this strain and the cell's own strength of spin–orbit coupling.", "check_against_measurements": {"summary": "Against 14 measured junctions between families, the barrier for holes missed by 0.38 eV on average and by up to 0.75. Ten have germanium or its tin alloy as one side, six of them from one laboratory, and all ten steps came out too large in size. Only two join a III–V to a II–VI, and both came out about 0.2 eV too small. The other two, with silicon and copper chloride, came out 0.6 eV too small, and silicon-rich layers were left out of these rules after that was seen. Ten were measured on (001), where the offset depends on the interface's make-up, and all were calculated on (110). Barriers for electrons missed by 0.34 on average, their changes were no better than predicting none, and the gaps weren't scored.", "properties": {"barrier for holes": {"bar": "missed, with values 0.38 eV off on average against a bar of 0.34, though its error in a change is 0.17 where predicting no change has 0.49", "least_change_taken_as_resolved": "0.65 eV"}}, "failed": {"barrier for electrons": "an error in a change of 0.34 eV, against a bar of 0.17 and 0.33 for predicting no change"}}, "limits": "The atoms are at rest and the interfaces abrupt. Each layer is taken as coherent and uniform, whether or not it could be grown so. This method's gaps are mostly too small, by up to about 0.3 eV in cubic III–V compounds, 0.5 in cubic II–VI ones and 0.9 in ZnO, so it can close a narrow gap that is really open. Real interfaces between families mix and dope each other, which is left out. Against the centre of the top levels in cells of 256 atoms, in r²SCAN without spin–orbit coupling, an alloy's valence edge was mostly within 0.04 eV, but up to 0.12 too low in alloys of very unlike anions, whose highest, partly localised level lay up to 0.18 above it. The small cell also mixes the valleys, so the conduction edge can lie 0.3 eV above the cell's lowest level, and is then uncertain by about 0.1.", "definition": "A barrier is the step in energy that a carrier meets in passing from the first layer into the second, as the mean of the superlattice's two interfaces. For electrons it is the second layer's conduction edge less the first's, and for holes the first layer's valence edge less the second's.", "barriers_eV": {"HSE06": {"electrons": 0.11, "holes": 0.813}, "HSE06 with spin–orbit coupling": {"electrons": 0.11, "holes": 0.764}}, "alignment_as_calculated": "of type I, with both carriers in the first layer, though its smaller barrier is near enough to zero for the method's error to change the type", "first_layer": {"material": "In0.875Al0.125As0.3125P0.6875", "cell": "one special quasirandom structure of 32 atoms", "unstrained_a_by_Vegards_law_A": 5.895, "mean_strain_in_plane_percent": -0.17, "strain_along_growth_axis_percent": -0.03, "mean_tensile_stress_in_plane_GPa": -0.2, "mean_bond_lengths_A": {"Al–As": 2.462, "Al–P": 2.405, "In–As": 2.61, "In–P": 2.551}, "band_gap_eV": {"HSE06": 1.347, "HSE06 with spin–orbit coupling": 1.289}, "HSE06_valleys_above_conduction_edge_eV": {"Γ": [0.0], "L": [0.77, 0.76, 0.75, 0.74], "X": [0.9, 0.91, 0.85], "Δ": [0.96, 0.98, 0.92]}, "splitting_of_top_two_valence_bands_from_its_parents_under_this_strain_eV": 0.013, "small_cells_own_highest_level_above_the_valence_edge_eV": 0.011, "structure_before_relaxing": {"cell_A": [[8.323, 0.0, 0.0], [0.0, 11.77, 0.0], [0.0, 0.0, 8.345]], "symbols": ["In", "As", "In", "As", "In", "P", "In", "As", "In", "P", "In", "P", "In", "As", "In", "P", "In", "P", "In", "P", "In", "P", "In", "As", "In", "P", "Al", "P", "Al", "P", "In", "P"], "positions_A": [[0.0, 0.0, 1.043], [0.0, 1.471, 3.129], [2.081, 2.942, 3.129], [2.081, 4.414, 1.043], [0.0, 0.0, 5.216], [0.0, 1.471, 7.302], [2.081, 2.942, 7.302], [2.081, 4.414, 5.216], [0.0, 5.885, 1.043], [0.0, 7.356, 3.129], [2.081, 8.828, 3.129], [2.081, 10.299, 1.043], [0.0, 5.885, 5.216], [0.0, 7.356, 7.302], [2.081, 8.828, 7.302], [2.081, 10.299, 5.216], [4.161, 0.0, 1.043], [4.161, 1.471, 3.129], [6.242, 2.942, 3.129], [6.242, 4.414, 1.043], [4.161, 0.0, 5.216], [4.161, 1.471, 7.302], [6.242, 2.942, 7.302], [6.242, 4.414, 5.216], [4.161, 5.885, 1.043], [4.161, 7.356, 3.129], [6.242, 8.828, 3.129], [6.242, 10.299, 1.043], [4.161, 5.885, 5.216], [4.161, 7.356, 7.302], [6.242, 8.828, 7.302], [6.242, 10.299, 5.216]]}, "structure_after_relaxing": {"cell_A": [[8.323, 0.0, 0.0], [0.0, 11.77, 0.0], [0.0, 0.0, 8.335]], "symbols": ["In", "As", "In", "As", "In", "P", "In", "As", "In", "P", "In", "P", "In", "As", "In", "P", "In", "P", "In", "P", "In", "P", "In", "As", "In", "P", "Al", "P", "Al", "P", "In", "P"], "positions_A": [[-0.023, -0.092, 1.023], [-0.008, 1.463, 3.128], [2.145, 2.933, 3.146], [2.089, 4.447, 1.044], [-0.029, -0.074, 5.231], [-0.019, 1.428, 7.291], [2.095, 2.894, 7.27], [2.199, 4.537, 5.203], [-0.063, 5.919, 1.11], [-0.111, 7.487, 3.121], [2.099, 8.811, 3.137], [2.105, 10.266, 1.044], [-0.018, 5.945, 5.146], [-0.001, 7.39, 7.303], [2.152, 8.839, 7.28], [2.095, 10.297, 5.206], [4.181, -0.045, 1.063], [4.172, 1.433, 3.12], [6.18, 2.965, 3.107], [6.224, 4.416, 1.037], [4.189, -0.032, 5.187], [4.18, 1.407, 7.297], [6.228, 2.924, 7.313], [6.126, 4.502, 5.216], [4.215, 5.963, 1.055], [4.269, 7.395, 3.217], [6.22, 8.821, 3.142], [6.212, 10.176, 1.147], [4.187, 6.005, 5.193], [4.173, 7.302, 7.197], [6.181, 8.852, 7.275], [6.226, 10.205, 5.101]]}}, "second_layer": {"material": "Zn0.4375Cd0.3125Mg0.25Se", "cell": "one special quasirandom structure of 32 atoms", "unstrained_a_by_Vegards_law_A": 5.865, "mean_strain_in_plane_percent": 0.34, "strain_along_growth_axis_percent": -0.39, "mean_tensile_stress_in_plane_GPa": 0.3, "mean_bond_lengths_A": {"Cd–Se": 2.636, "Mg–Se": 2.566, "Zn–Se": 2.468}, "band_gap_eV": {"HSE06": 2.27, "HSE06 with spin–orbit coupling": 2.163}, "HSE06_valleys_above_conduction_edge_eV": {"Γ": [0.0], "L": [1.51, 1.5, 1.52, 1.5], "X": [1.66, 1.67, 1.61], "Δ": [1.8, 1.81, 1.78]}, "splitting_of_top_two_valence_bands_from_its_parents_under_this_strain_eV": 0.023, "small_cells_own_highest_level_above_the_valence_edge_eV": 0.017, "structure_before_relaxing": {"cell_A": [[8.323, 0.0, 0.0], [0.0, 11.77, 0.0], [0.0, 0.0, 8.277]], "symbols": ["Zn", "Se", "Zn", "Se", "Cd", "Se", "Zn", "Se", "Zn", "Se", "Cd", "Se", "Zn", "Se", "Zn", "Se", "Cd", "Se", "Cd", "Se", "Cd", "Se", "Mg", "Se", "Zn", "Se", "Mg", "Se", "Mg", "Se", "Mg", "Se"], "positions_A": [[0.0, 0.0, 1.035], [0.0, 1.471, 3.104], [2.081, 2.942, 3.104], [2.081, 4.414, 1.035], [0.0, 0.0, 5.173], [0.0, 1.471, 7.243], [2.081, 2.942, 7.243], [2.081, 4.414, 5.173], [0.0, 5.885, 1.035], [0.0, 7.356, 3.104], [2.081, 8.828, 3.104], [2.081, 10.299, 1.035], [0.0, 5.885, 5.173], [0.0, 7.356, 7.243], [2.081, 8.828, 7.243], [2.081, 10.299, 5.173], [4.161, 0.0, 1.035], [4.161, 1.471, 3.104], [6.242, 2.942, 3.104], [6.242, 4.414, 1.035], [4.161, 0.0, 5.173], [4.161, 1.471, 7.243], [6.242, 2.942, 7.243], [6.242, 4.414, 5.173], [4.161, 5.885, 1.035], [4.161, 7.356, 3.104], [6.242, 8.828, 3.104], [6.242, 10.299, 1.035], [4.161, 5.885, 5.173], [4.161, 7.356, 7.243], [6.242, 8.828, 7.243], [6.242, 10.299, 5.173]]}, "structure_after_relaxing": {"cell_A": [[8.323, 0.0, 0.0], [0.0, 11.77, 0.0], [0.0, 0.0, 8.262]], "symbols": ["Zn", "Se", "Zn", "Se", "Cd", "Se", "Zn", "Se", "Zn", "Se", "Cd", "Se", "Zn", "Se", "Zn", "Se", "Cd", "Se", "Cd", "Se", "Cd", "Se", "Mg", "Se", "Zn", "Se", "Mg", "Se", "Mg", "Se", "Mg", "Se"], "positions_A": [[0.043, 0.015, 1.005], [0.12, 1.478, 2.986], [2.046, 3.018, 3.068], [2.076, 4.446, 1.032], [0.03, 0.017, 5.189], [0.073, 1.545, 7.343], [2.051, 3.021, 7.259], [1.997, 4.359, 5.164], [0.037, 5.867, 1.008], [-0.047, 7.163, 3.101], [2.052, 8.735, 3.056], [1.971, 10.268, 0.917], [0.032, 5.847, 5.192], [0.063, 7.271, 7.231], [2.046, 8.729, 7.263], [2.082, 10.146, 5.274], [4.131, 0.013, 1.004], [4.051, 1.605, 3.101], [6.287, 3.016, 3.067], [6.242, 4.597, 0.965], [4.131, 0.015, 5.197], [4.11, 1.683, 7.231], [6.296, 3.005, 7.258], [6.298, 4.521, 5.228], [4.121, 5.872, 1.006], [4.21, 7.239, 3.033], [6.268, 8.764, 3.049], [6.362, 10.346, 1.032], [4.106, 5.861, 5.193], [4.087, 7.351, 7.302], [6.259, 8.764, 7.279], [6.24, 10.2, 5.164]]}}, "superlattice_before_relaxing": {"cell_A": [[8.323, 0.0, 0.0], [0.0, 11.77, 0.0], [0.0, 0.0, 33.194]], "symbols": ["In", "As", "In", "As", "In", "P", "In", "As", "In", "P", "In", "P", "In", "As", "In", "P", "In", "P", "In", "P", "In", "P", "In", "As", "In", "P", "Al", "P", "Al", "P", "In", "P", "In", "As", "In", "As", "In", "P", "In", "As", "In", "P", "In", "P", "In", "As", "In", "P", "In", "P", "In", "P", "In", "P", "In", "As", "In", "P", "Al", "P", "Al", "P", "In", "P", "Zn", "Se", "Zn", "Se", "Cd", "Se", "Zn", "Se", "Zn", "Se", "Cd", "Se", "Zn", "Se", "Zn", "Se", "Cd", "Se", "Cd", "Se", "Cd", "Se", "Mg", "Se", "Zn", "Se", "Mg", "Se", "Mg", "Se", "Mg", "Se", "Zn", "Se", "Zn", "Se", "Cd", "Se", "Zn", "Se", "Zn", "Se", "Cd", "Se", "Zn", "Se", "Zn", "Se", "Cd", "Se", "Cd", "Se", "Cd", "Se", "Mg", "Se", "Zn", "Se", "Mg", "Se", "Mg", "Se", "Mg", "Se"], "positions_A": [[8.3, 11.678, 1.023], [8.315, 1.463, 3.128], [2.145, 2.933, 3.146], [2.089, 4.447, 1.044], [8.294, 11.696, 5.231], [8.303, 1.428, 7.291], [2.095, 2.894, 7.27], [2.199, 4.537, 5.203], [8.26, 5.919, 1.11], [8.212, 7.487, 3.121], [2.099, 8.811, 3.137], [2.105, 10.266, 1.044], [8.305, 5.945, 5.146], [8.322, 7.39, 7.303], [2.152, 8.839, 7.28], [2.095, 10.297, 5.206], [4.181, 11.725, 1.063], [4.172, 1.433, 3.12], [6.18, 2.965, 3.107], [6.224, 4.416, 1.037], [4.189, 11.738, 5.187], [4.18, 1.407, 7.297], [6.228, 2.924, 7.313], [6.126, 4.502, 5.216], [4.215, 5.963, 1.055], [4.269, 7.395, 3.217], [6.22, 8.821, 3.142], [6.212, 10.176, 1.147], [4.187, 6.005, 5.193], [4.173, 7.302, 7.197], [6.181, 8.852, 7.275], [6.226, 10.205, 5.101], [8.3, 11.678, 9.357], [8.315, 1.463, 11.463], [2.145, 2.933, 11.48], [2.089, 4.447, 9.378], [8.294, 11.696, 13.565], [8.303, 1.428, 15.626], [2.095, 2.894, 15.605], [2.199, 4.537, 13.538], [8.26, 5.919, 9.444], [8.212, 7.487, 11.456], [2.099, 8.811, 11.472], [2.105, 10.266, 9.379], [8.305, 5.945, 13.481], [8.322, 7.39, 15.637], [2.152, 8.839, 15.614], [2.095, 10.297, 13.54], [4.181, 11.725, 9.397], [4.172, 1.433, 11.454], [6.18, 2.965, 11.441], [6.224, 4.416, 9.372], [4.189, 11.738, 13.522], [4.18, 1.407, 15.632], [6.228, 2.924, 15.648], [6.126, 4.502, 13.551], [4.215, 5.963, 9.389], [4.269, 7.395, 11.552], [6.22, 8.821, 11.477], [6.212, 10.176, 9.482], [4.187, 6.005, 13.528], [4.173, 7.302, 15.532], [6.181, 8.852, 15.609], [6.226, 10.205, 13.436], [0.043, 0.015, 17.674], [0.12, 1.478, 19.655], [2.046, 3.018, 19.737], [2.076, 4.446, 17.701], [0.03, 0.017, 21.858], [0.073, 1.545, 24.012], [2.051, 3.021, 23.928], [1.997, 4.359, 21.833], [0.037, 5.867, 17.677], [8.275, 7.163, 19.77], [2.052, 8.735, 19.725], [1.971, 10.268, 17.586], [0.032, 5.847, 21.861], [0.063, 7.271, 23.9], [2.046, 8.729, 23.932], [2.082, 10.146, 21.943], [4.131, 0.013, 17.673], [4.051, 1.605, 19.77], [6.287, 3.016, 19.736], [6.242, 4.597, 17.634], [4.131, 0.015, 21.866], [4.11, 1.683, 23.9], [6.296, 3.005, 23.927], [6.298, 4.521, 21.897], [4.121, 5.872, 17.675], [4.21, 7.239, 19.702], [6.268, 8.764, 19.718], [6.362, 10.346, 17.701], [4.106, 5.861, 21.862], [4.087, 7.351, 23.971], [6.259, 8.764, 23.948], [6.24, 10.2, 21.833], [0.043, 0.015, 25.937], [0.12, 1.478, 27.918], [2.046, 3.018, 27.999], [2.076, 4.446, 25.963], [0.03, 0.017, 30.12], [0.073, 1.545, 32.275], [2.051, 3.021, 32.191], [1.997, 4.359, 30.095], [0.037, 5.867, 25.939], [8.275, 7.163, 28.032], [2.052, 8.735, 27.988], [1.971, 10.268, 25.849], [0.032, 5.847, 30.123], [0.063, 7.271, 32.162], [2.046, 8.729, 32.195], [2.082, 10.146, 30.206], [4.131, 0.013, 25.936], [4.051, 1.605, 28.032], [6.287, 3.016, 27.999], [6.242, 4.597, 25.897], [4.131, 0.015, 30.128], [4.11, 1.683, 32.163], [6.296, 3.005, 32.189], [6.298, 4.521, 30.159], [4.121, 5.872, 25.938], [4.21, 7.239, 27.965], [6.268, 8.764, 27.98], [6.362, 10.346, 25.963], [4.106, 5.861, 30.124], [4.087, 7.351, 32.234], [6.259, 8.764, 32.21], [6.24, 10.2, 30.095]]}, "superlattice_after_relaxing": {"cell_A": [[8.323, 0.0, 0.0], [0.0, 11.77, 0.0], [0.0, 0.0, 33.194]], "symbols": ["In", "As", "In", "As", "In", "P", "In", "As", "In", "P", "In", "P", "In", "As", "In", "P", "In", "P", "In", "P", "In", "P", "In", "As", "In", "P", "Al", "P", "Al", "P", "In", "P", "In", "As", "In", "As", "In", "P", "In", "As", "In", "P", "In", "P", "In", "As", "In", "P", "In", "P", "In", "P", "In", "P", "In", "As", "In", "P", "Al", "P", "Al", "P", "In", "P", "Zn", "Se", "Zn", "Se", "Cd", "Se", "Zn", "Se", "Zn", "Se", "Cd", "Se", "Zn", "Se", "Zn", "Se", "Cd", "Se", "Cd", "Se", "Cd", "Se", "Mg", "Se", "Zn", "Se", "Mg", "Se", "Mg", "Se", "Mg", "Se", "Zn", "Se", "Zn", "Se", "Cd", "Se", "Zn", "Se", "Zn", "Se", "Cd", "Se", "Zn", "Se", "Zn", "Se", "Cd", "Se", "Cd", "Se", "Cd", "Se", "Mg", "Se", "Zn", "Se", "Mg", "Se", "Mg", "Se", "Mg", "Se"], "positions_A": [[8.306, 11.608, 1.158], [8.312, 1.518, 3.148], [2.142, 2.99, 3.074], [2.079, 4.457, 0.929], [8.291, 11.749, 5.254], [8.305, 1.477, 7.313], [2.093, 2.943, 7.262], [2.2, 4.565, 5.174], [8.269, 5.93, 1.141], [8.212, 7.535, 3.118], [2.094, 8.859, 3.146], [2.08, 10.195, 0.979], [8.3, 5.969, 5.134], [8.321, 7.415, 7.298], [2.146, 8.875, 7.272], [2.092, 10.35, 5.209], [4.157, 11.639, 1.15], [4.165, 1.471, 3.108], [6.175, 3.025, 3.059], [6.225, 4.478, 0.999], [4.188, 11.794, 5.192], [4.18, 1.46, 7.297], [6.23, 2.971, 7.307], [6.118, 4.529, 5.203], [4.196, 5.939, 1.215], [4.263, 7.455, 3.285], [6.221, 8.877, 3.167], [6.219, 10.148, 1.15], [4.182, 6.041, 5.228], [4.17, 7.339, 7.224], [6.184, 8.885, 7.286], [6.225, 10.253, 5.128], [8.302, 11.723, 9.374], [8.317, 1.488, 11.496], [2.147, 2.963, 11.499], [2.09, 4.478, 9.391], [8.302, 11.734, 13.616], [8.325, 1.462, 15.68], [2.086, 2.927, 15.563], [2.194, 4.604, 13.54], [8.265, 5.959, 9.457], [8.215, 7.536, 11.466], [2.101, 8.857, 11.458], [2.104, 10.308, 9.369], [8.308, 6.017, 13.511], [8.34, 7.3, 15.776], [2.126, 8.773, 15.535], [2.097, 10.324, 13.542], [4.18, 11.766, 9.384], [4.176, 1.46, 11.446], [6.185, 2.996, 11.427], [6.229, 4.457, 9.369], [4.192, 11.771, 13.522], [4.175, 1.499, 15.566], [6.253, 2.92, 15.526], [6.136, 4.571, 13.509], [4.215, 5.997, 9.412], [4.272, 7.444, 11.562], [6.225, 8.868, 11.471], [6.214, 10.221, 9.482], [4.186, 6.062, 13.541], [4.161, 7.263, 15.596], [6.215, 8.759, 15.531], [6.236, 10.228, 13.444], [0.024, 0.084, 17.564], [0.115, 1.448, 19.64], [2.05, 2.968, 19.791], [2.1, 4.436, 17.782], [0.03, -0.024, 21.834], [0.06, 1.513, 23.987], [2.05, 2.977, 23.934], [2.002, 4.337, 21.857], [0.027, 5.83, 17.698], [8.27, 7.115, 19.802], [2.057, 8.677, 19.733], [1.992, 10.339, 17.678], [0.031, 5.82, 21.887], [0.063, 7.241, 23.918], [2.051, 8.687, 23.946], [2.076, 10.096, 21.95], [4.172, 0.08, 17.625], [4.054, 1.567, 19.799], [6.284, 2.971, 19.767], [6.228, 4.522, 17.633], [4.128, -0.039, 21.878], [4.106, 1.632, 23.912], [6.277, 2.966, 23.922], [6.293, 4.498, 21.907], [4.137, 5.907, 17.517], [4.221, 7.188, 19.634], [6.272, 8.713, 19.704], [6.359, 10.328, 17.698], [4.109, 5.837, 21.822], [4.097, 7.316, 23.943], [6.268, 8.728, 23.923], [6.242, 10.156, 21.809], [0.037, -0.015, 25.908], [0.118, 1.458, 27.882], [2.049, 2.986, 27.974], [2.081, 4.417, 25.951], [0.035, -0.015, 30.066], [0.044, 1.501, 32.235], [2.051, 2.988, 32.189], [2.002, 4.305, 30.071], [0.033, 5.825, 25.944], [8.274, 7.127, 28.029], [2.056, 8.699, 28.0], [1.971, 10.234, 25.857], [0.034, 5.803, 30.109], [0.057, 7.344, 32.061], [2.061, 8.809, 32.298], [2.078, 10.118, 30.213], [4.139, -0.03, 25.955], [4.054, 1.575, 28.046], [6.285, 2.992, 28.003], [6.24, 4.556, 25.89], [4.122, -0.018, 30.134], [4.1, 1.549, 32.257], [6.253, 2.964, 32.223], [6.292, 4.473, 30.184], [4.127, 5.843, 25.916], [4.217, 7.201, 27.956], [6.273, 8.728, 27.99], [6.366, 10.294, 25.955], [4.105, 5.811, 30.107], [4.095, 7.384, 32.159], [6.244, 8.797, 32.216], [6.238, 10.19, 30.079]]}, "run_times": ["r²SCAN+rVV10 relaxation of a strained layer in VASP, 2 runs (32 atoms): 1,880 to 2,552 s each on 16 vCPUs (AMD EPYC).", "r²SCAN and HSE06 levels of a strained layer in VASP, 2 runs (32 atoms): 1,719 to 1,932 s each on 16 vCPUs (AMD EPYC, Intel Xeon).", "r²SCAN levels of a strained layer, without and with spin–orbit coupling, in VASP, 2 runs (32 atoms): 776 to 1,033 s each on 16 vCPUs (AMD EPYC).", "r²SCAN relaxation of the superlattice in VASP (128 atoms): 3,629 s on 60 vCPUs (AMD EPYC)."]}